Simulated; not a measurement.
{"formula": "Y3Al5O12", "space_group": "Ia-3d", "property": "the gap in a hybrid whose share of exact exchange follows the crystal's screening", "method": {"name": "a dielectric-dependent hybrid, starting from the crystal as relaxed in r²SCAN", "program": "dft", "run_in": "DD-r²SCANH with spin–orbit coupling", "in_general": "DD-r²SCANH is r²SCAN with a share 1/ε∞ of exact exchange at every range. Elements beyond Ni bring spin–orbit coupling, except beside some lanthanides. Zero-point motion, narrowing wide gaps by up to 1 eV, is omitted. Allowing for both, over 39 solids (Riemelmoser et al., 2026, Nat. Commun. 17, 8323) its mean error was 0.1 eV for gaps under 4.5 eV and 0.4 above. HSE06 rivals it only below 2 eV. The DFT code gives the permittivity and the levels, and our own scripts find the band edges among them.", "caveats": ["This hybrid has no fitted number, but its authors chose r²SCAN as its base by agreement with measured band gaps, and this crystal may have been among those compared."]}, "notes": ["The DFT code calculated the crystal as relaxed in r²SCAN, with no atom moved, in the dielectric-dependent hybrid DD-r²SCANH, which here is r²SCAN with 29.4% exact exchange at every range.", "That share is the inverse of the electronic permittivity, which by perturbation theory in r²SCAN is 3.40."], "structure": {"cell": {"a": 12.01}, "sites": [["Y", "24c", 0.125, 0, 0.25], ["Al", "16a", 0, 0, 0], ["Al", "24d", 0.375, 0, 0.25], ["O", "96h", 0.0307, 0.0504, 0.6489]], "relaxed_in": "r²SCAN", "starting_structure": "a measured one from the Crystallography Open Database"}, "values": {"band_gap_by_DD-r²SCANH_in_eV": 7.77, "excess_of_the_least_direct_gap_over_the_band_gap_by_DD-r²SCANH_in_eV": 0, "electronic_permittivity_by_r²SCAN": 3.4}, "notes_on_the_results": {"notes": ["Band gap in DD-r²SCANH, with spin–orbit coupling: 7.77 eV, direct, at Γ. Without the coupling the band gap is 7.78 eV."]}, "run_times": {"this_calculation": ["r²SCAN DFPT permittivity and Born charges with their ground state (80 atoms, 3×3×3 k-mesh, 3×3×3 k-mesh for the density and further k-points of its own for the field's response): 52 s on 16 vCPUs (Intel Xeon).", "r²SCAN-based global hybrid single point with band energies (80 atoms, 2×2×2 k-mesh, bands at 1 k-point): 91 s on 32 vCPUs (AMD EPYC).", "r²SCAN+SOC single point with band energies (80 atoms, 2×2×2 k-mesh, with a search for the band edges over many further k-points): 34 s on 16 vCPUs (AMD EPYC).", "r²SCAN-based global hybrid+SOC single point (80 atoms, 2×2×2 k-mesh): 29 min on 32 vCPUs (Intel Xeon).", "Together these used 16 vCPU-hours."]}}